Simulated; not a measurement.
{"formula": "Ca3BiI3", "space_group": "Pm-3m", "property": "spin–orbit splittings at the band edges", "method": {"name": "r²SCAN with spin–orbit coupling", "program": "dft", "known_error": "In our tests on 11 semiconductors with no atom heavier than tellurium, r²SCAN's split-off energies were typically 5% under the measured ones (in Carrier and Wei, arXiv:cond-mat/0403409), while its gaps are usually too narrow, and its spin splittings have had only one test against measurement (Sakano et al., arXiv:1205.3005)."}, "notes": ["The bands, and so the gap, were made self-consistent with spin–orbit coupling, with no atom moved.", "The crystal has an inversion, which with time reversal keeps every level twofold, so no band's spins are split.", "The remaining notes are on the crystal's structure and ground state.", "Without spin–orbit coupling, the gap in r²SCAN+rVV10 of a compound of Pb, Bi or Po can be far wider than the real one, as it is in PbTe and Bi₂Te₃.", "With spin–orbit coupling a gap in r²SCAN+rVV10 is usually too narrow, so it needn't be nearer the real one than the gap without."], "caution": "The crystal's structure or ground state is in some doubt; see the notes after the results.", "values": {"r²SCAN_gap_without_the_coupling_eV": 1.59, "r²SCAN_gap_with_the_coupling_eV": 1.1, "valence_top_at": "Γ", "conduction_bottom_at": "Γ", "valence_split_off_energy_eV": 1.64, "valence_spin_splitting_meV": 0, "valence_spin_splitting_coefficient_α_eV_Å": 0, "conduction_spin_splitting_meV": 0, "conduction_spin_splitting_coefficient_α_eV_Å": 0}, "structure": {"cell": {"a": 6.365}, "sites": [["Ca", "3c", 0, 0.5, 0.5], ["Bi", "1b", 0.5, 0.5, 0.5], ["I", "3d", 0.5, 0, 0]], "relaxed_in": "r²SCAN+rVV10", "starting_structure": "a calculated one, made by putting other elements into a structure from the Materials Project or the Crystallography Open Database and relaxing it with the learned potential PET-OMat"}, "ground_state": {"method": "r²SCAN+rVV10", "program": "dft", "energy_above_hull_meV_per_atom": 10, "magnetic_order": "none"}, "notes_on_the_results": {"notes": ["Without the coupling, the valence edge at Γ is a threefold level. With it, the edge there is fourfold, counting spins, and a twofold level lies 1.64 eV lower, which is the split-off energy.", "Without the coupling, the conduction edge at Γ is a threefold level. With it, the second pair of levels there lies under 1 meV higher than the first, and the third 15 meV higher. The closest fit to one threefold level has a split-off energy of 15 meV, with the reverse of the coupling's sign in p orbitals. That doesn't count as a value, since without the coupling another level lies 1.12 eV higher, and the coupling here may be strong enough to mingle the two.", "The remaining notes are on the crystal's structure and ground state.", "The crystal lies 10 meV per atom above another structure of this formula, one built by analogy with a form of Ca₃PI₃, in space group I4_132."]}, "run_times": {"this_property": ["r²SCAN single point, 2 runs (7 atoms): 7 s (32 k-points) and 10 s (128 k-points) on 4 vCPUs (Intel Xeon).", "r²SCAN single point with band energies, 2 runs (7 atoms, 32 k-points): 6 s (bands at 2 k-points) and 10 s (bands at 19 k-points) on 4 vCPUs (Intel Xeon).", "r²SCAN+SOC single point with band energies (7 atoms, 32 k-points, with a search for the band edges over many further k-points): 9 s on 16 vCPUs (Intel Xeon).", "Together these used 4.6 vCPU-minutes."]}}